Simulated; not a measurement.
{"formula": "Au8Zn2Ga", "space_group": "C2/m", "property": "Bader charges", "method": {"name": "r²SCAN, with Bader's analysis of the density", "program": "our DFT code", "known_error": "In our tests on over 100 crystals, our DFT code's and VASP's mean charges of an element differed by 0.01 e in the median, and by about 0.3 e at most, in perchlorates, where our DFT code's match a calculation with all the electrons."}, "notes": ["Sites are numbered by element in the order of the structure's list, and are given only where an element's atoms differ by 0.05 e or more.", "A Bader charge is not an oxidation state: in a salt it's usually smaller, and in an alloy it also counts how the atoms share the space.", "Our own script averages the atoms' charges, and gives any maximum of the density on a bond between two like atoms of a non-metal or metalloid to those atoms.", "Electrons between the atoms, as in an electride, count as an atom's unless the density has a maximum there.", "The values leave out spin–orbit coupling."], "structure": {"cell": {"a": 14.67, "b": 3.988, "c": 6.572, "beta": 103.37}, "sites": [["Au", "4i", 0.0996, 0, 0.4794], ["Au", "4i", 0.1689, 0, 0.9407], ["Au", "4i", 0.3282, 0, 0.7436], ["Au", "4i", 0.4733, 0, 0.253], ["Zn", "4i", 0.2946, 0, 0.3215], ["Ga", "2a", 0, 0, 0]], "relaxed_in": "r²SCAN", "starting_structure": "a calculated one from the Alexandria database"}, "values": {"mean_charges_e": {"Au": -0.27, "Zn": 0.68, "Ga": 0.78}, "charges_of_unlike_sites_e": {"Au1": -0.21, "Au2": -0.3, "Au3": -0.29, "Au4": -0.27}, "mean_basin_volumes_Å3": {"Au": 19.1, "Zn": 10.9, "Ga": 12.6}}, "ground_state": {"method": "r²SCAN", "program": "our DFT code", "energy_above_hull_meV_per_atom": 24, "magnetic_order": "none"}, "run_times": {"this_property": ["Our DFT code, r²SCAN single point with Bader charges (11 atoms, 540 k-points): 25 s on 16 vCPUs (AMD EPYC)."]}}